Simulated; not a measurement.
{"property": "formation energy and charge levels of a defect in a 2D semiconductor or insulator", "host": "monolayer SnSe₂ (1T)", "formula": "SnSe2", "defect": "Sb on a site of Sn", "symbol": "Sb_Sn", "series": ["Atoms on a site of Sn, in monolayer SnSe₂, with what is put in changing", "Monolayers with Sb on the site of a cation, with the host changing"], "method": "Plane-wave PAW DFT in our DFT code, on a free-standing monolayer that repeats only in its plane, with no symmetry and no vibrations. r²SCAN+rVV10 made 40 rough relaxations in a cell of 36 sites at one k-point, from different sites, remade bonds, random moves and net spins, and from the lowest neutral shapes among 120 relaxations in the learned potential PET-MAD and in another. r²SCAN+rVV10 relaxed the lowest few at each charge in the main cell of 108 sites at Γ, and HSE06, which has no dispersion here, relaxed the lowest few of those, and each charge's shape at the next. r²SCAN+rVV10 also tried HSE06's lowest. rev-vdW-DF2 relaxed only r²SCAN+rVV10's lowest, or failing that HSE06's. Each of these three functionals has its own lattice, which is held. Forces were brought under 0.025 eV/Å. The charges from −2 to +2 were tried. The screened hybrid is a single point on HSE06's structure. It is r²SCAN with a share of exact exchange that follows the sheet's calculated screening, from 10% at short range to 100% at long range. Spin–orbit coupling is only in the values that name it, which are single points with any moment along the normal. Each listed charge's lowest state in the main cell was tested by our DFT code's search for lower electronic states. A charged cell is corrected to a lone defect by our own form of the dielectric-slab correction (after Komsa and others, Phys. Rev. X 4, 031044), with r²SCAN+rVV10's static polarisabilities and the far atoms' potentials.", "lab_check_and_known_error": "This kind missed its lab check for levels, sites and ionisation energies, and passed it for the type of doping. The levels were measured by tunnelling in Mo and W dichalcogenides on substrates, while these sheets are free, and are themselves uncertain by 0.1 to 0.35 eV. With spin–orbit shifts added, HSE06's one-electron levels missed 21 measured depths by 0.30 eV on average (14% of the gap, against a mark of 10%), mostly by being shallower, and ordered 87% of clearly different pairs rightly. Its charge transition levels missed 12 by 0.29 eV (15%), the screened hybrid's by 0.27 (14%), and both ordered only 55% rightly. HSE06 had the measured type of doping in 24 of 26 cases, and the site, shape or spin in 10 of 14, some of them measured on thicker crystals, and two hosts' ionisation energies missed by 3% on average. Before doubtful measurements were set aside those were 25 of 29, 10 of 15 and, for three hosts, 6%. No formation energy was checked against a measurement. In r²SCAN+rVV10, and mostly in Mo and W dichalcogenides, a cell about twice as large moved formation energies and levels by 0.02 eV on average (under 1% of the mean energy or gap), though a shallow carrier's can move by 0.2. In that functional VASP repeated 49 formation energies to 0.02 eV on average (0.7% of their mean size), and 99 levels to under 0.01 eV (0.3% of the gap). In 59 cases from across this kind, a search with three times the starts found an HSE06 state that was over 0.1 eV lower (4% of a typical gap) at 10 of 195 charges, by up to 0.85 eV, though at none in a Mo or W dichalcogenide.", "definitions": "A defect counts as named while its guests stay near their sites and no other atom leaves its own by most of a bond. Other defects of the same atoms, such as swaps, weren't searched in full. Charge transition levels are thermodynamic, between the lowest shapes and spins found at each charge, and include the weakly screened energy of charging a sheet in vacuum. Of the band gaps, only the screened hybrid's and G₀W₀'s have that energy too, so a level just beyond another method's edge (a negative depth) can be inside a free sheet's gap. The screened hybrid's depths can be a few tenths of an eV too large, as its gap is mostly wider than G₀W₀'s and lacks spin–orbit coupling. A substrate or a dielectric would narrow the gap, and make donors and acceptors shallower. A carrier spreads over the cell if its mean weight on the outer half of the atoms is over 60% of that on all. A charge that is only such a carrier isn't counted, and a method that doesn't hold a charge has no value for its levels. A defect that is positive at mid-gap acts as a donor, and one that is negative as an acceptor, while a neutral one may still be a deep trap. There two charges are given where a level lies within 0.1 eV, and a neutral defect's spread carrier counts as given up. The screening length is 2π times the in-plane polarisability. One-electron levels are Kohn–Sham eigenvalues above that method's valence band, aligned by the far atoms with no charge correction. They're among the ten bands on either side of the last filled one, less those that spread over the cell. Without spin or spin–orbit coupling each holds two electrons. HSE06's solid reservoirs have r²SCAN+rVV10's cells, which are scaled to its own minimum unless they hold layers, chains or molecules. In a limit that is rich in one of the host's elements, the monolayer sets the other's, and no further compound is considered. A method in which the monolayer is unstable against its elements has no such limits. Heights count from the bent sheet, and nearest atoms are in Å from the defect's middle, with z along the normal. Moments are Hirshfeld's. A small v is a vacancy.", "notes": ["At the charge +2, r²SCAN+rVV10 didn't hold a further hole at the defect.", "At the charge -2, r²SCAN+rVV10 didn't hold a further electron at the defect."], "host_values": {"lattice_constants_Å": {"HSE06": [3.823], "r²SCAN+rVV10": [3.815], "rev-vdW-DF2": [3.848]}, "bonds_in_HSE06_Å": {"Sn–Se": [2.7]}, "band_gap_eV": {"HSE06": 1.52, "screened hybrid": 2.36, "r²SCAN+rVV10": 1.1, "rev-vdW-DF2": 0.71, "r²SCAN+rVV10 with spin–orbit coupling": 1.08, "G₀W₀ from r²SCAN, on HSE06's structure": 2.19}, "valence_band_from_the_vacuum_eV": {"HSE06": -6.58, "screened hybrid": -7.05, "r²SCAN+rVV10": -6.34, "rev-vdW-DF2": -6.17, "r²SCAN+rVV10 with spin–orbit coupling": -6.29}, "static_screening_length_in_r²SCAN+rVV10_Å": 57.8, "carriers_trapped_by_the_perfect_sheet": {"about": "In the same cells and methods, the sheet with no defect was searched for a pair of holes or of electrons that traps itself, from joined atoms and broken bonds, and in HSE06 for a single carrier, from a few distortions. A positive depth means that they are lower trapped than in the band, and a negative one that the state is metastable. No barrier to trapping was calculated, and none of this was checked against a measurement.", "states": [{"carriers": "two holes", "structure_in_HSE06": "Of the host's atoms, these have drawn together: Se–Se from 3.82 to 2.39 Å. Of the host's atoms, these have drawn apart: Se–Sn from 2.70 to 3.85 Å (×2). The sheet bends by 0.2 Å across the cell.", "transition": "(+2/0)", "above_the_valence_band_eV": {"HSE06": -0.08, "screened hybrid": 0.24, "r²SCAN+rVV10": -0.44}}]}, "formation_energy_eV_per_formula_unit": {"HSE06": -1.22, "r²SCAN+rVV10": -1.11, "rev-vdW-DF2": -0.81}}, "formation_energy_when_neutral_eV": {"from solid Sb (R-3m) and α-Sn": {"HSE06": 0.93, "r²SCAN+rVV10": 0.92, "rev-vdW-DF2": 0.71}, "on the two limits": "They are lower bounds, since a guest's own compounds with the host's elements may form first, which can raise them by several eV.", "Sn-rich, with Sb from solid Sb (R-3m)": {"HSE06": 0.93, "r²SCAN+rVV10": 0.92, "rev-vdW-DF2": 0.71}, "Se-rich, with Sb from solid Sb (R-3m)": {"HSE06": -0.29, "r²SCAN+rVV10": -0.19, "rev-vdW-DF2": -0.1}}, "charge_with_the_Fermi_level_at_mid_gap": {"HSE06": "+1 or 0", "screened hybrid": "+1 or 0", "r²SCAN+rVV10": "0", "rev-vdW-DF2": "0"}, "charges_stable_within_the_gap": {"HSE06": [1, 0, -1], "screened hybrid": [1, 0, -1]}, "charge_transition_levels": [{"transition": "(+1/0)", "from_the_vacuum_eV": {"HSE06": -5.88, "screened hybrid": -5.95, "r²SCAN+rVV10": -5.94, "rev-vdW-DF2": -6.07, "r²SCAN+rVV10 with spin–orbit coupling": -5.93}, "above_the_valence_band_eV": {"HSE06": 0.7, "screened hybrid": 1.1, "r²SCAN+rVV10": 0.39, "rev-vdW-DF2": 0.1, "r²SCAN+rVV10 with spin–orbit coupling": 0.37}, "below_the_conduction_band_eV": {"HSE06": 0.82, "screened hybrid": 1.26, "r²SCAN+rVV10": 0.71, "rev-vdW-DF2": 0.61, "r²SCAN+rVV10 with spin–orbit coupling": 0.71}}, {"transition": "(0/-1)", "from_the_vacuum_eV": {"HSE06": -5.35, "screened hybrid": -5.37, "r²SCAN+rVV10": -5.37, "rev-vdW-DF2": -5.53, "r²SCAN+rVV10 with spin–orbit coupling": -5.35}, "above_the_valence_band_eV": {"HSE06": 1.23, "screened hybrid": 1.68, "r²SCAN+rVV10": 0.97, "rev-vdW-DF2": 0.64, "r²SCAN+rVV10 with spin–orbit coupling": 0.94}, "below_the_conduction_band_eV": {"HSE06": 0.29, "screened hybrid": 0.69, "r²SCAN+rVV10": 0.13, "rev-vdW-DF2": 0.07, "r²SCAN+rVV10 with spin–orbit coupling": 0.13}}], "agreement_of_the_methods": "HSE06, r²SCAN+rVV10 and rev-vdW-DF2 agree on the sign of the formation energy from the elements, and span 0.22 eV, or 24% of the largest. HSE06, screened hybrid, r²SCAN+rVV10 and rev-vdW-DF2 agree on its charge at mid-gap, though a level lies close to there. From the vacuum, the 4 functionals' (+1/0) levels span 0.19 eV, or 12% of HSE06's gap. From the vacuum, the 4 functionals' (0/-1) levels span 0.18 eV, or 12% of HSE06's gap.", "states": [{"charge": 1, "method": "HSE06", "net_spin_μB": 0, "structure": "One Sb lies on a site of Sn, with 6 Se at 2.67 Å.", "Bader_charges_e": ["Sb +1.35"], "one_electron_levels_in_the_gap_eV": {"HSE06": ["1.21: empty, 72% on Se, 16% on Sn, 12% on Sb"], "r²SCAN+rVV10 with spin–orbit coupling": ["0.73 (×2): empty"]}, "charge_correction_eV": 0.55, "nearest_atoms": ["Sb 0.00 0.00 0.00", "Se 1.88 1.09 -1.54", "Se 0.00 -2.16 -1.55", "Se -1.87 1.09 -1.56", "Se -1.88 -1.08 1.55", "Se 1.87 -1.08 1.57", "Se -0.01 2.17 1.56", "Sn 1.93 -3.34 0.01", "Sn -1.93 3.34 0.00", "Sn 3.86 0.00 0.03", "Sn -3.86 0.00 -0.02", "Sn 1.93 3.34 0.02", "Sn -1.93 -3.34 -0.01"]}, {"charge": 0, "method": "HSE06", "net_spin_μB": 1, "structure": "One Sb lies on a site of Sn, with 6 Se at 2.75 Å.", "largest_moments_μB": ["Sb 0.12", "Se 0.11", "Se 0.11", "Se 0.11", "Se 0.11", "Se 0.11", "Se 0.11"], "Bader_charges_e": ["Sb +1.21"], "one_electron_levels_in_the_gap_eV": {"HSE06": ["0.69: up, filled, 76% on Se, 14% on Sb, 10% on Sn", "1.19: down, empty, 73% on Se, 16% on Sn, 11% on Sb"], "r²SCAN+rVV10 with spin–orbit coupling": ["0.55: filled", "0.75: empty"]}, "nearest_atoms": ["Sb 0.00 0.00 -0.01", "Se -0.01 -2.25 -1.58", "Se 1.95 -1.12 1.57", "Se 0.00 2.26 1.57", "Se 1.94 1.12 -1.60", "Se -1.94 -1.12 1.59", "Se -1.96 1.12 -1.58", "Sn -1.92 3.32 0.00", "Sn 3.83 0.00 -0.01", "Sn 1.91 3.32 -0.02", "Sn 1.92 -3.32 0.00", "Sn -1.92 -3.32 0.01", "Sn -3.84 0.00 0.01"]}, {"charge": -1, "method": "HSE06", "net_spin_μB": 0, "structure": "One Sb lies on a site of Sn, with 6 Se at 2.84 Å.", "Bader_charges_e": ["Sb +1.12"], "one_electron_levels_in_the_gap_eV": {"HSE06": ["0.71: filled, 77% on Se, 13% on Sb, 10% on Sn"], "r²SCAN+rVV10 with spin–orbit coupling": ["0.60 (×2): filled"]}, "charge_correction_eV": 0.54, "nearest_atoms": ["Sb 0.00 0.00 0.01", "Se 2.02 1.17 -1.59", "Se 0.00 -2.33 -1.60", "Se -2.02 1.17 -1.60", "Se 2.02 -1.17 1.61", "Se -2.03 -1.17 1.61", "Se 0.00 2.34 1.62", "Sn -1.91 3.31 0.01", "Sn 1.91 -3.30 0.01", "Sn 3.82 0.00 0.01", "Sn 1.91 3.31 0.01", "Sn -1.91 -3.30 0.00", "Sn -3.82 0.00 0.00"]}], "run_times": ["r²SCAN+rVV10 single point in our DFT code (36 atoms): 18 s on 4 vCPUs (AMD EPYC).", "r²SCAN+rVV10 rough relaxations of the search, up to eight in turn, in our DFT code, 12 runs (36 atoms): 26 to 935 s each on 4 vCPUs (AMD EPYC, Intel Xeon).", "relaxations with a learned potential, and not DFT (36 atoms): 10 s on one shared H100.", "relaxations with the learned potential PET-MAD, and not DFT (36 atoms): 66 s on 16 vCPUs (AMD EPYC).", "r²SCAN+rVV10 single point in our DFT code, 5 runs (108 atoms): 45 to 97 s each on 16 vCPUs (AMD EPYC).", "r²SCAN+rVV10 relaxation in our DFT code, 6 runs (108 atoms): 121 to 343 s each on 16 vCPUs (AMD EPYC, Intel Xeon).", "HSE06 single point in our DFT code (108 atoms): 14 s on one H200.", "HSE06 relaxation in our DFT code, 4 runs (108 atoms): 12 to 21 s each on one H200.", "HSE06 relaxation in our DFT code (108 atoms): 17 s on one H100.", "HSE06 search for a lower electronic state in our DFT code, 3 runs (108 atoms): 32 to 43 s each on one H200.", "r²SCAN+rVV10 search for a lower electronic state in our DFT code, 3 runs (108 atoms): 211 to 249 s each on 16 vCPUs (AMD EPYC).", "screened hybrid single point in our DFT code (108 atoms): 36 s on one H200.", "screened hybrid single point with a search for a lower electronic state in our DFT code, 3 runs (108 atoms): 54 to 102 s each on one H200.", "rev-vdW-DF2 single point in our DFT code (108 atoms): 47 s on 16 vCPUs (AMD EPYC).", "rev-vdW-DF2 relaxation with a search for a lower electronic state in our DFT code, 3 runs (108 atoms): 77 to 166 s each on 16 vCPUs (AMD EPYC).", "r²SCAN+rVV10 spin–orbit single point in our DFT code (108 atoms): 14 s on one H200.", "r²SCAN+rVV10 spin–orbit single point with a search for a lower electronic state in our DFT code, 2 runs (108 atoms): 15 to 40 s each on one H100.", "r²SCAN+rVV10 spin–orbit single point with a search for a lower electronic state in our DFT code (108 atoms): 15 s on one H200."]}